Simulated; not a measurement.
{"formula": "Mg9Si5", "space_group": "P6_3/m", "property": "Raman spectrum", "method": {"name": "harmonic modes at Γ, from force constants and Raman tensors by perturbation theory in r²SCAN, with Placzek's formula for a powder's areas at 532 nm and 300 K, off resonance", "program": "The DFT code, with our own scripts for the modes, their symmetries and their areas", "known_error": "In our tests on 40 insulators, half of 110 measured Raman lines were met within 1.4%, and nine in ten within 7%."}, "notes": ["Strongest means of largest area. Widths aren't calculated, and a narrow line may stand taller.", "Only a few kinds of bond are examined in naming a mode's motion, so it may also stretch others.", "The k-points can move a metal's low modes far: in our tests a denser mesh raised one by half in one metal, and made a large imaginary one real in another."], "caution": "Some of these results are doubtful; see the notes after them.", "values": {"lines_allowed_by_symmetry": 21, "strongest_line_cm-1": null, "strongest_line_percent_of_area": null, "strongest_line_efficiency_1e-9_per_cm_per_sr": null, "total_efficiency_1e-9_per_cm_per_sr": null, "lines": [{"frequency_cm-1": 78, "symmetry": "E2g", "area_percent_of_strongest": null, "kinetic_energy_and_motion": "Mg 73%, Si 27%"}, {"frequency_cm-1": 139, "symmetry": "E1g", "area_percent_of_strongest": null, "kinetic_energy_and_motion": "Mg 77%, Si 23%"}, {"frequency_cm-1": 150, "symmetry": "E2g", "area_percent_of_strongest": null, "kinetic_energy_and_motion": "Mg 97%"}, {"frequency_cm-1": 160, "symmetry": "Ag", "area_percent_of_strongest": null, "kinetic_energy_and_motion": "Mg 94%"}, {"frequency_cm-1": 168, "symmetry": "E2g", "area_percent_of_strongest": null, "kinetic_energy_and_motion": "Mg 84%, Si 16%"}, {"frequency_cm-1": 171, "symmetry": "E1g", "area_percent_of_strongest": null, "kinetic_energy_and_motion": "Mg 92%"}, {"frequency_cm-1": 181, "symmetry": "Ag", "area_percent_of_strongest": null, "kinetic_energy_and_motion": "Mg 91%"}, {"frequency_cm-1": 193, "symmetry": "Ag", "area_percent_of_strongest": null, "kinetic_energy_and_motion": "Mg 91%"}, {"frequency_cm-1": 201, "symmetry": "E1g", "area_percent_of_strongest": null, "kinetic_energy_and_motion": "Mg 76%, Si 24%"}, {"frequency_cm-1": 207, "symmetry": "E2g", "area_percent_of_strongest": null, "kinetic_energy_and_motion": "Mg 57%, Si 43%"}, {"frequency_cm-1": 224, "symmetry": "E1g", "area_percent_of_strongest": null, "kinetic_energy_and_motion": "Mg 58%, Si 42%"}, {"frequency_cm-1": 231, "symmetry": "E2g", "area_percent_of_strongest": null, "kinetic_energy_and_motion": "Mg 67%, Si 33%"}, {"frequency_cm-1": 265, "symmetry": "Ag", "area_percent_of_strongest": null, "kinetic_energy_and_motion": "Mg 58%, Si 42%"}, {"frequency_cm-1": 270, "symmetry": "E2g", "area_percent_of_strongest": null, "kinetic_energy_and_motion": "Si 75%, Mg 25%"}, {"frequency_cm-1": 275, "symmetry": "E1g", "area_percent_of_strongest": null, "kinetic_energy_and_motion": "Si 57%, Mg 43%"}, {"frequency_cm-1": 278, "symmetry": "Ag", "area_percent_of_strongest": null, "kinetic_energy_and_motion": "Mg 71%, Si 29%"}, {"frequency_cm-1": 284, "symmetry": "E2g", "area_percent_of_strongest": null, "kinetic_energy_and_motion": "Si 53%, Mg 47%"}, {"frequency_cm-1": 308, "symmetry": "Ag", "area_percent_of_strongest": null, "kinetic_energy_and_motion": "Mg 81%, Si 19%"}, {"frequency_cm-1": 320, "symmetry": "Ag", "area_percent_of_strongest": null, "kinetic_energy_and_motion": "Si 85%; stretches Si–Si"}, {"frequency_cm-1": 338, "symmetry": "E1g", "area_percent_of_strongest": null, "kinetic_energy_and_motion": "Mg 54%, Si 46%"}, {"frequency_cm-1": 348, "symmetry": "E2g", "area_percent_of_strongest": null, "kinetic_energy_and_motion": "Mg 50%, Si 50%"}], "optical_modes_by_where_symmetry_allows_them": {"Raman": "7Ag + 6E1g + 8E2g", "infrared": "6Au + 7E1u", "neither Raman nor infrared": "7Bg + 7Bu + 6E2u"}, "mean_electronic_permittivity": null}, "structure": {"cell": {"a": 7.14, "c": 12.289}, "sites": [["Mg", "6h", 0.3457, 0.0719, 0.25], ["Mg", "12i", 0.0841, 0.6787, 0.0832], ["Si", "2c", "1/3", "2/3", 0.25], ["Si", "4e", 0, 0, 0.1006], ["Si", "4f", "1/3", "2/3", 0.587]], "relaxed_in": "r²SCAN", "starting_structure": "a calculated one from the Materials Project"}, "ground_state": {"method": "r²SCAN", "program": "dft", "energy_above_hull_meV_per_atom": 70, "magnetic_order": "none"}, "notes_on_the_results": {"notes": ["In r²SCAN the crystal has almost no gap, so any laser would be in resonance.", "In r²SCAN the least direct gap is only 0.30 eV, under our limit of 0.7 eV, below which a response of third order depends strongly on the gap, and may not be converged. So the lines' areas, the permittivity and any longitudinal frequency are unsettled, and nothing that rests on them counts as a value.", "By the unsettled areas, the line of largest area, at 308 cm⁻¹ and of symmetry Ag, has an efficiency of 33321 × 10⁻⁹ per cm and steradian, and 18% of the area of all the lines. Together, they have 186658 × 10⁻⁹ per cm and steradian.", "The line at 320 cm⁻¹ is 74% as strong as the strongest, so the calculation's error could make them change places.", "In the vibration at 308 cm⁻¹, with the largest move of an atom taken as 0.1 Å, the first-order changes of length include +0.13 Å for Si–Si (2.47 Å long) and −0.09 to +0.11 Å for Mg–Si (2.66 to 2.91 Å long, and changing most at 2.78).", "For the three strongest lines by the unsettled areas, the sites with at least 15% of the kinetic energy are: Mg2 (71%) in the Ag line at 308 cm⁻¹; Si2 (84%) in the Ag line at 320 cm⁻¹; Mg2 (38%) and Mg1 (35%) in the E2g line at 78 cm⁻¹. An element's sites are numbered in the structure's order.", "With a least direct gap of only 0.30 eV in r²SCAN, the Raman strengths are rough, and in our test a gap of 1.2 eV gave ZnO the wrong strongest line. They grow fast as a gap narrows, so any error in the gap shows in them, and a laser of 2.33 eV that is near the real gap, or above it, gives other strengths, by resonance.", "A separate calculation of its harmonic spectrum, by frozen waves, found no imaginary mode at its own wavevectors.", "The remaining notes are on the crystal's structure and ground state.", "Learned potentials relaxed some other structures of this formula and put them higher, and DFT didn't calculate them, so one may still be lower.", "In r²SCAN, a gap as narrow as this crystal's is often half the real one, or less."]}, "run_times": {"this_property": ["r²SCAN DFPT Γ-point phonons with their ground state (28 atoms, 196 k-points): 41 min on 16 vCPUs (AMD EPYC).", "r²SCAN DFPT Raman tensors and χ⁽²⁾ with their ground state (28 atoms, 32 k-points, 576-point k-mesh for the density and further k-points of its own for the field's response): 28 min on 16 vCPUs (AMD EPYC).", "Together these used 18 vCPU-hours."]}}